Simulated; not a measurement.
{"formula": "AgBiNiF6", "space_group": "P-31c", "property": "effective masses", "method": {"name": "r²SCAN+U without spin–orbit coupling or phonons, as the bare bands' conductivity masses, averaged over each edge's carriers at 300 K", "program": "The DFT code and BoltzTraP2 26.3.1"}, "notes": ["A carrier's mass is the harmonic mean over directions.", "The distance to the next band is the least at one k-point, among the states within 0.1 eV of the edge.", "Spin–orbit coupling on its heavy atoms can change the masses markedly.", "The moments are held in their order, which a real crystal may have lost at 300 K. Another order, even of nearly the same energy, can halve or double a heavy mass.", "Values are capped at 50 mₑ. A heavier mass is only rough, and the interpolation's noise can make it far too light.", "These masses can depend strongly on the U, and with the same U two codes differed by a quarter in one of our tests. Real carriers in such a crystal may hop as small polarons, which are left out.", "Coordinates of k are in the reciprocal axes of the conventional cell.", "The remaining notes are on the crystal's structure and ground state.", "In our tests on five chlorides and bromides, the gap in r²SCAN with a U was up to 1.5 eV too narrow. We have tested no fluoride, whose gap may be several eV too narrow.", "With spin–orbit coupling a gap in r²SCAN+U is usually too narrow, so it needn't be nearer the real one than the gap without.", "r²SCAN+U can choose the wrong magnetic order, or give one to a crystal that really has none."], "caution": "Some of these results are doubtful; see the notes after them.", "values": {"electron_mass_mₑ": 1.7, "electron_masses_by_direction_mₑ": {"in the ab plane": 1.6, "along c": 1.7}, "electron_density_of_states_mass_mₑ": 1.5, "effective_density_of_conduction_states_at_300_K_per_cm3": 4.8e+19, "conduction_bottom_at": "Γ", "distance_to_the_next_conduction_band_of_its_spin_eV": 0.39, "hole_mass_mₑ": 39, "hole_masses_by_direction_mₑ": {"in the ab plane": "over 50", "along c": 22}, "hole_density_of_states_mass_mₑ": 31, "effective_density_of_valence_states_at_300_K_per_cm3": 4.4e+21, "valence_top_at": "near k = (0.33, 0.33, 0.31)", "distance_to_the_next_valence_band_of_its_spin_eV": 0.0}, "structure": {"cell": {"a": 5.795, "c": 9.372}, "sites": [["Ag", "2b", 0, 0, 0], ["Bi", "2c", "1/3", "2/3", 0.25], ["Ni", "2d", "2/3", "1/3", 0.25], ["F", "12i", 0.0341, 0.381, 0.634]], "relaxed_in": "r²SCAN+U (U = 2.4 eV on Ni)", "starting_structure": "a calculated one from the Alexandria database"}, "ground_state": {"method": "r²SCAN+U", "program": "dft", "energy_above_hull_meV_per_atom": 99, "magnetic_order": "antiferromagnetic", "kind_of_order_is_decided_in_this_method": false}, "notes_on_the_results": {"notes": ["Holes, whose edge lies at a point near k = (0.33, 0.33, 0.31): 65 mₑ in the ab plane and 21.7 along c, with a harmonic mean of 39.1. Their density-of-states mass, with all bands and valleys, is 31.5 mₑ. At the edge's own wavevector, the next band of its spin lies 0.09 eV lower. Among the states within 0.1 eV of the edge, that vertical distance falls to zero.", "HSE06 puts the valence top at M, so the holes' masses may differ from these.", "The remaining notes are on the crystal's structure and ground state.", "The magnetic order is undecided, since the lowest states are too close to rank with confidence.", "The gap depends on the order: in r²SCAN+U and on the same k-points, another state, with a net moment of 2.0 μB per formula unit, has a gap that is 0.06 eV narrower."], "on_the_method": {"known_error": "We have no test on magnets or on bands as narrow as its holes', whose masses depend strongly on the functional and the U, and whose real carriers often hop as small polarons."}}, "run_times": {"this_property": ["r²SCAN+U single point with band energies, 6 runs (18 atoms, 196 k-points, spin-polarised): from 14 s (bands at 1 k-point) to 1.9 min (bands at 320 k-points) on 16 vCPUs (AMD EPYC), summing to 5.3 min.", "BoltzTraP2, band interpolation and Boltzmann transport (18 atoms, 12 bands, 170 irreducible k-points): 6 s on 4 vCPUs (Intel Xeon).", "Together these used 85 vCPU-minutes."]}}